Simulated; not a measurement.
{"formula": "ZnTe", "space_group": "P6_3mc", "property": "Seebeck coefficient against doping and temperature", "of": {"carriers": "holes"}, "method": {"name": "Boltzmann equation at a constant relaxation time, on HSE06's bands with spin–orbit coupling, as our own script fitted them to its levels and r²SCAN's", "program": "The DFT code and BoltzTraP2 26.3.1", "known_error": "In our only tests with gaps over 1 eV in r²SCAN, on three oxides and TiCoSb, whose gaps reach 2.2 eV, it fell short of all 14 measured coefficients, typically by a third. Our checks add no k-points between the lines that a note describes, so a value can occasionally be off by several times what they show, above all where many bands cross near an edge, as in a supercell."}, "notes": ["Each mass is that of one parabolic band with as many holes and the same conductivity or Seebeck coefficient.", "The values without an axis are for grains of all orientations side by side.", "While one sign of carrier conducts, the coefficient depends on how the relaxation time changes with energy, and not on its length. The second set of values has scattering in proportion to the density of states, which in doped crystals missed measurements by more, nearly always falling short, and sometimes had the wrong sign.", "The highest power factor is sought among the dopings of 10¹⁷ to 10²¹ per cm³ that give the coefficient the carriers' own sign, and leave the Fermi level within 0.5 eV of the gap.", "Doping only moves the Fermi level in the static crystal's bands, which is crude at 10²¹ per cm³. Phonon drag and polarons are left out, and whether the crystal can be so doped or so heated isn't calculated.", "The remaining notes are on the crystal's structure and ground state.", "A crystal with this formula and space group has been made, but this one began from another, predicted structure, and needn't have the same arrangement of atoms.", "The gap in r²SCAN+rVV10 is typically 20 to 30% too narrow, by our tests.", "With spin–orbit coupling a gap in r²SCAN+rVV10 is usually too narrow, so it needn't be nearer the real one than the gap without."], "structure": {"cell": {"a": 4.297, "c": 28.127}, "sites": [["Zn", "2a", 0, 0, 0], ["Zn", "2b", "1/3", "2/3", 0.1248], ["Zn", "2b", "1/3", "2/3", 0.3752], ["Zn", "2b", "1/3", "2/3", 0.7499], ["Te", "2a", 0, 0, 0.0936], ["Te", "2b", "1/3", "2/3", 0.2184], ["Te", "2b", "1/3", "2/3", 0.4687], ["Te", "2b", "1/3", "2/3", 0.8438]], "relaxed_in": "r²SCAN+rVV10", "starting_structure": "a guess, made by putting other elements into another crystal's structure, and relaxing or resizing it with learned potentials"}, "values": {"net_doping_per_cm3": [1e+18, 1e+19, 1e+20, 1e+21], "seebeck_coefficient_microvolt_per_K": {"300 K": [449, 255, 92, 25], "600 K": [539, 343, 161, 48], "900 K": [595, 398, 209, 72]}, "seebeck_coefficient_with_scattering_by_density_of_states_microvolt_per_K": {"300 K": [396, 206, 57, 8], "600 K": [486, 290, 113, 15], "900 K": [538, 341, 155, 26]}, "seebeck_coefficient_by_axis_microvolt_per_K": {"a": {"300 K": [450, 257, 96, 27], "600 K": [543, 346, 164, 52], "900 K": [599, 402, 213, 77]}, "c": {"300 K": [null, null, null, null], "600 K": [null, null, null, null], "900 K": [null, null, null, null]}}, "conductivity_over_relaxation_time_1e18_per_ohm_m_s": {"300 K": [0.052, 0.52, 4.7, 32], "600 K": [0.047, 0.47, 4.4, 32], "900 K": [0.043, 0.43, 4.1, 31]}, "conductivity_over_relaxation_time_by_axis_1e18_per_ohm_m_s": {"a": {"300 K": [0.052, 0.52, 4.9, 36], "600 K": [0.049, 0.48, 4.6, 36], "900 K": [0.045, 0.45, 4.3, 35]}, "c": {"300 K": [null, null, null, null], "600 K": [null, null, null, null], "900 K": [null, null, null, null]}}, "fermi_level_below_the_valence_band_top_eV": {"300 K": [-0.07, 0.0, 0.1, 0.42], "600 K": [-0.19, -0.07, 0.08, 0.41], "900 K": [-0.35, -0.16, 0.04, 0.4]}, "conductivity_mass_in_electron_masses": {"300 K": [0.54, 0.54, 0.6, 0.87], "600 K": [0.59, 0.6, 0.64, 0.88], "900 K": [0.65, 0.65, 0.68, 0.9]}, "seebeck_mass_in_electron_masses": {"300 K": [0.71, 0.71, 0.7, 0.82], "600 K": [0.71, 0.71, 0.73, 0.82], "900 K": [0.73, 0.73, 0.74, 0.83]}, "highest_power_factor_over_relaxation_time_1e10_W_per_m_K2_s": {"300 K": 4.4, "600 K": 12, "900 K": 20}, "doping_at_that_power_factor_per_cm3": {"300 K": 4e+19, "600 K": 1e+20, "900 K": 3e+20}, "seebeck_coefficient_at_that_power_factor_microvolt_per_K": {"300 K": 151, "600 K": 140, "900 K": 144}, "gap_of_these_bands_eV": 2.04}, "ground_state": {"method": "r²SCAN+rVV10", "program": "dft", "energy_above_hull_meV_per_atom": 0, "magnetic_order": "none"}, "notes_on_the_results": {"notes": ["The bands are r²SCAN's, corrected by a fit to HSE06's own levels at 34 k-points. Near the edges the fit misses a point that is left out of it by about 4 meV, on average.", "The bands have a gap of 2.04 eV, against a gap of 1.61 eV in r²SCAN with spin–orbit coupling.", "The sums count the calculated bands' states within 1.2 eV of the band edges, with BoltzTraP2's limit on the Fermi function's argument (fd._FD_XMAX) set to 60. For the second set, our script finds the mean squared velocity at each energy in bins of 0.005 meV, on up to eight randomly shifted k-meshes.", "BoltzTraP2 interpolated the bands from 118 k-points that symmetry leaves distinct, and misses further points near the edges by about 2 meV. The crystal's lattice planes lie up to 28.1 Å apart, so each k-point near a band edge was put on a line of 16 across the zone, at right angles to those planes. As a check, the sums were repeated with lines of half as many, and with a Fourier series that is smoother from one line to the next, each time with other random shifts. That changes the given tables of Seebeck coefficients and conductivities by 5% or less, with a coefficient's size taken as at least 86 μV/K and at most 500. Any that it changes by over 5%, or doesn't give, is null, as is an axis's coefficient wherever its conductivity is. So is any mass or power factor that rests on one, or itself changes by over 10%, or whose best doping isn't settled."]}, "run_times": {"this_property": ["r²SCAN single point, 2 runs (16 atoms): 14 s (27 k-points) and 42 s (162 k-points) on 4 vCPUs (AMD EPYC).", "r²SCAN single point with band energies (16 atoms, 27 k-points, bands at 32 k-points): 18 s on 16 vCPUs (AMD EPYC).", "r²SCAN single point with band energies (16 atoms, 27 k-points, bands at 3 k-points): 12 s on 4 vCPUs (AMD EPYC).", "r²SCAN+SOC single point with band energies, 4 runs (16 atoms, 27 k-points): from 14 s (bands at 4 k-points) to 79 s (bands at 46 k-points) on 16 vCPUs (Intel Xeon), summing to 2.5 min.", "Gaussian-process model of a hybrid's correction to the bands, 3 runs: 1 to 2 s each on 4 vCPUs (AMD EPYC), summing to 4 s.", "HSE06+SOC single point with band energies, 5 runs (16 atoms, 16 k-points, bands at 6 k-points, light settings): 3.8 to 6.5 min each on 32 vCPUs (Intel Xeon), summing to 23 min.", "r²SCAN+SOC single point with band energies, 2 runs (16 atoms, 27 k-points): 77 s (bands at 40 k-points) and 79 s (bands at 39 k-points) on 16 vCPUs (Intel Xeon).", "BoltzTraP2, band interpolation and Boltzmann transport, 3 runs (16 atoms, 44 bands): from 37 s (70 irreducible k-points) to 1.9 min (118 irreducible k-points) on 4 vCPUs (AMD EPYC), summing to 3.9 min.", "Together these used 14 vCPU-hours."]}}